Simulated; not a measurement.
{"formula": "Hf2ZnC", "space_group": "R3m", "property": "orbital make-up of the electronic states", "method": {"name": "r²SCAN, with Löwdin's projections of the states", "program": "our DFT code", "known_error": "In our tests on 61 crystals, our DFT code and VASP agreed within 0.05 eV on a centre and 1 point on a share nine times in ten, but another choice of orbitals often changes a share by 10 to 60% of itself, and typically moves a centre by 0.1 eV, or by 0.3 for an early metal's d and 0.7 for a metal's p."}, "notes": ["Our DFT code projects the states on free atoms' orbitals, made orthogonal by Löwdin's method, and our own script averages over energy, so counts and shares are approximate.", "A shell's centre is the mean energy of the middle 80% of its filled states, over all its element's atoms, and its marks are the means around their 10% and 90% points. Its count includes its share of the bonds, so a formally empty shell has one too.", "In our tests against measurement (in arXiv:1505.05245 and arXiv:2007.11150), r²SCAN put the d states of Zn and Cd 1.6 to 3.2 eV too high.", "Energies are from the Fermi level, and states are counted down to −17 eV. A shell may have gaps between its marks, so its centre is a mean and needn't be a level. Weight in a distant band can pull a mark far out, and the centre too.", "Densities of states are of both spins, and are converged to about 5%, except beside narrow peaks and in dips. Those at the Fermi level are averaged over about 0.1 eV, so beside a steep edge they take in its tail.", "The rest of the states lies in shells that aren't named, such as most elements' outer s, or in no orbital, as between the atoms. Most metals' empty p shells aren't projected on, so their neighbours' counts and shares take in part of that weight.", "These states are calculated without spin–orbit coupling, which would split Hf 5d."], "structure": {"cell": {"a": 3.251, "c": 21.447}, "sites": [["Hf", "3a", 0, 0, 0], ["Hf", "3a", 0, 0, 0.2162], ["Zn", "3a", 0, 0, 0.442], ["C", "3a", 0, 0, 0.6099]], "relaxed_in": "r²SCAN", "starting_structure": "a guess, made by putting other elements into a known structure and scaling its cell"}, "values": {"filled_shells": {"Hf 5d": {"electrons_per_atom": 3.0, "centre_eV": -2.48, "lower_mark_eV": null, "upper_mark_eV": -0.3}, "Zn 3d": {"electrons_per_atom": 9.9, "centre_eV": -6.88, "lower_mark_eV": -7.0, "upper_mark_eV": -6.7}, "C 2p": {"electrons_per_atom": 3.3, "centre_eV": -3.45, "lower_mark_eV": -5.2, "upper_mark_eV": -2.1}}, "states_at_the_fermi_level_per_eV_per_atom": 0.68, "mean_states_per_eV_per_atom_in_ranges_from_the_fermi_level": {"−1.5 to 0 eV": 0.63, "−0.3 to 0 eV": 0.68, "0 to 0.3 eV": 0.48, "0 to 1.5 eV": 0.37}, "shares_at_the_fermi_level_percent": {"Hf 5d": 70, "C 2p": 6, "Zn 3d": 1, "the rest": 24}, "states_at_the_fermi_level_per_eV_per_atom_of_its_element": {"Hf 5d": 0.95, "Zn 3d": 0.018, "C 2p": 0.15}}, "ground_state": {"method": "r²SCAN", "program": "our DFT code", "energy_above_hull_meV_per_atom": 131, "magnetic_order": "none"}, "notes_on_the_results": {"notes": ["Part of Hf 5d lies far down, among the s bands, which pull its lower mark down to −7.5 eV, so that isn't given as a value.", "Within 1.5 eV of the Fermi level the density of states, per eV and atom and averaged over about 0.1 eV, is highest (0.82) at −0.95 eV. It stays above half of that from −1.38 to +0.28 eV. Within 1.5 eV of the Fermi level it is lowest (0.28) at the lower end of that range.", "The remaining notes are on the crystal's structure and ground state.", "Another structure of this formula, one from Alexandria in space group Cmcm, lies 115 meV per atom below the crystal."]}, "run_times": {"this_property": ["Our DFT code, r²SCAN single point with density of states (4 atoms, 13×13×13 k-mesh, 23×23×23 k-mesh for the density of states): 43 s on 16 vCPUs (Intel Xeon)."]}}